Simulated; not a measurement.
{"formula": "CdF2·H2O", "space_group": "Cmc2_1", "property": "effective masses", "method": {"name": "r²SCAN+rVV10 without spin–orbit coupling or phonons, as the bare bands' conductivity masses, averaged over each edge's carriers at 300 K", "program": "The DFT code and BoltzTraP2 26.3.1", "known_error": "We have no test on bands as narrow as its holes', whose masses depend strongly on the functional, and whose real carriers often hop as small polarons, while in our tests the electrons' masses of 12 semiconductors were 8% off HSE06's."}, "notes": ["The layers lie in the bc plane.", "A carrier's mass is the harmonic mean over directions.", "The distance to the next band is the least at one k-point, among the states within 0.1 eV of the edge.", "Coordinates of k are in the reciprocal axes of the conventional cell.", "The remaining notes are on the crystal's structure and ground state.", "The gap in r²SCAN+rVV10 is typically 20 to 30% too narrow, by our tests."], "values": {"electron_mass_mₑ": 0.43, "electron_masses_by_direction_mₑ": {"along b": 0.39, "along c": 0.42, "along a": 0.48}, "electron_mass_within_layers_mₑ": 0.41, "electron_density_of_states_mass_mₑ": 0.42, "effective_density_of_conduction_states_at_300_K_per_cm3": 6.9e+18, "conduction_bottom_at": "Γ", "distance_to_the_next_conduction_band_eV": 4.16, "hole_mass_mₑ": 4.4, "hole_masses_by_direction_mₑ": {"along c": 2.3, "along a": 7.0, "along b": 10}, "hole_mass_within_layers_mₑ": 3.7, "hole_density_of_states_mass_mₑ": 6.0, "effective_density_of_valence_states_at_300_K_per_cm3": 3.7e+20, "valence_top_at": "zone-boundary point k = (1, 0, 0)", "distance_to_the_next_valence_band_eV": 0.31}, "structure": {"cell": {"a": 7.418, "b": 5.392, "c": 5.383}, "sites": [["Cd", "4a", 0, 0.2006, 0], ["O", "4a", 0, 0.3906, 0.3893], ["H", "8b", 0.1032, 0.3165, 0.4795], ["F", "8b", 0.1811, 0.1006, 0.668]], "relaxed_in": "r²SCAN+rVV10", "starting_structure": "a calculated one from the Alexandria database"}, "ground_state": {"method": "r²SCAN+rVV10", "program": "dft", "energy_above_hull_meV_per_atom": 52, "magnetic_order": "none"}, "run_times": {"this_property": ["r²SCAN+rVV10 single point with band energies, 4 runs (12 atoms, 90 k-points): from 7 s (bands at 1 k-point) to 17 s (bands at 90 k-points) on 4 vCPUs (Intel Xeon), summing to 47 s.", "r²SCAN+rVV10 single point with band energies, 3 runs (12 atoms, 90 k-points): from 11 s (bands at 320 k-points) to 14 s (bands at 290 k-points) on 16 vCPUs (Intel Xeon), summing to 37 s.", "BoltzTraP2, band interpolation and Boltzmann transport (12 atoms, 4 bands, 459 irreducible k-points): 25 s on 4 vCPUs (AMD EPYC).", "Together these used 15 vCPU-minutes."]}}